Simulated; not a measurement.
{"formula": "K2Ba2O3", "space_group": "C2/m", "property": "Bader charges", "method": {"name": "r²SCAN+rVV10, with Bader's analysis of the density", "program": "our DFT code", "known_error": "In our tests on over 100 crystals, our DFT code's and VASP's mean charges of an element differed by 0.01 e in the median, and by about 0.3 e at most, in perchlorates, where our DFT code's match a calculation with all the electrons."}, "notes": ["A Bader charge is not an oxidation state: in a salt it's usually smaller, and in an alloy it also counts how the atoms share the space.", "Our own script averages the atoms' charges, and gives any maximum of the density on a bond between two like atoms of a non-metal or metalloid to those atoms.", "The remaining notes are on the crystal's structure and ground state.", "The gap in r²SCAN+rVV10 is typically 20 to 30% too narrow, by our tests."], "caution": "The crystal's structure or ground state is in some doubt; see the notes after the results.", "values": {"mean_charges_e": {"K": 0.77, "Ba": 1.43, "O": -1.47}, "mean_basin_volumes_Å3": {"K": 22.0, "Ba": 28.7, "O": 19.6}}, "structure": {"cell": {"a": 13.156, "b": 3.906, "c": 6.727, "beta": 105.27}, "sites": [["K", "4i", 0.1568, 0, 0.3576], ["Ba", "4i", 0.3765, 0, 0.102], ["O", "2a", 0, 0, 0], ["O", "4i", 0.2327, 0, 0.7703]], "relaxed_in": "r²SCAN+rVV10", "starting_structure": "a calculated one from the Alexandria database"}, "ground_state": {"method": "r²SCAN+rVV10", "program": "our DFT code", "energy_above_hull_meV_per_atom": 50, "magnetic_order": "none"}, "notes_on_the_results": {"notes": ["The basins leave out 4% of the cell, where the density is under 0.001 electrons per bohr³.", "The remaining notes are on the crystal's structure and ground state.", "Learned potentials relaxed some other structures of this formula and put them higher, and DFT didn't calculate them, so one may still be lower."]}, "run_times": {"this_property": ["Our DFT code, r²SCAN+rVV10 single point with Bader charges (7 atoms, 240 k-points): 29 s on 4 vCPUs (Intel Xeon)."]}}